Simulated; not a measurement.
{"property": "adsorption energy", "adsorbate": "RuCpEt(CO)2", "adsorbate_name": "dicarbonyl(cyclopentadienyl)(ethyl)ruthenium", "adsorbate_formula": "C9H10O2Ru", "surface": "bare Mo(110)", "series": ["Adsorption of compounds of Ru on bare Mo(110), changing the ligands", "Adsorption of RuCpEt(CO)2 on the close-packed faces of bare metals, changing the metal", "Adsorption of RuCpEt(CO)2 on the metals, nitrides and oxides that meet in selective deposition, changing the surface"], "definition": "The energy of the slab with one adsorbate, less those of the relaxed clean slab and the free adsorbate, so that a negative one means binding. It has no zero-point, thermal or spin–orbit term.", "method": "Plane-wave PAW DFT, with a dipole correction and Gaussian smearing of 0.2 eV, extrapolated to none. r²SCAN+rVV10 relaxed the slabs at a cutoff of 570 eV with a Γ-centred 3×3 mesh. rev-vdW-DF2 and vdW-DF2 each relaxed the lowest structure and its references again, with no search of its own (so a looser form may be lower in it) and with the slab scaled to its own lattice, at 510 eV (570 for vdW-DF2). The free adsorbate is in a box, at Γ with 0.01 eV of smearing, relaxed from a conformer that the learned potential OrbMol chose. The DFT code's cutoffs are the middle of a smooth edge, and its single points have its search for lower electronic states. The slab's runs have no spin, and that with the adsorbate was tested for a magnetic state.", "slab": "The slab was cut from the bulk crystal, with 4 atomic layers. The lowest 2 are held at the bulk's places. Its cell has 64 Mo, and one adsorbate on one side, which is 0.89 per nm².", "search": "The learned potential PET-MAD with D3 and another learned potential proposed poses from 240 starts and 48 further moves. DFT took a few steps in 14 trials, and went on to relax 3. The search was for the whole molecule, and didn't look for its reactions, whose products may lie much lower. A further search with PET-MAD, from 80 more starts, let the molecule's ligands slip on its metal, and DFT's trials include its best whole poses. Starts were put in contact, so a barrier may lie between the gas and a structure here.", "known_errors": "Against 16 measured energies of NH₃ and small organic molecules on Cu, Ag, Au and Pt, r²SCAN+rVV10 failed our check. It missed them by 0.22 eV on average (31% of their mean), always binding too strongly, and changes between like cases by 0.22 eV (42%). The other methods' errors in the energies were 11% in rev-vdW-DF2, 34% in vdW-DF2 and 55% in RPBE (4 cases). None of those adsorbates had Ru. Against the RPA on its own structures, on Cu, Ru, Mo and TiN, r²SCAN+rVV10 bound molecules more strongly by 0.42 eV on average (44%, in 38 cases), and atoms and radicals by 0.45 eV (12%, in 17). rev-vdW-DF2 did so by 21% and 13%. In 70 random cases, two searches that were at least as thorough as this one differed by over 0.05 eV in five (by up to 1.2 eV, or about 50%), and in a sixth only one of them found a minimum with the molecule whole. So a lower structure is missed in a few per cent or more. In 25 cases, 1.3 to 2 times the area moved the energy by 0.02 eV on average (1%), and 0.19 at most. On ten metallic faces two more held layers moved CO's and O's energies by 0.06 eV on average (2%), and by 0.13 at most.", "adsorption_energy_eV": {"r²SCAN+rVV10": -4.31, "rev-vdW-DF2": -3.88, "vdW-DF2": -1.84}, "agreement": "The 3 functionals agree on the sign. They span 2.47 eV, or 57% of r²SCAN+rVV10's value.", "log10_of_the_desorption_rate_per_s": {"about": "Only an estimate, which takes the binding energy for the barrier. Its prefactor of 1e16 per second is assumed, and could be off by two or three powers of ten. Each 0.1 eV of error in the energy is about another, and r²SCAN+rVV10 mostly binds too strongly, so the true rate is probably higher, and may lie outside the range. A reaction may come first.", "150 °C": {"r²SCAN+rVV10": -35, "range_over_the_functionals": [-35, -6]}, "300 °C": {"r²SCAN+rVV10": -22, "range_over_the_functionals": [-22, 0]}}, "in_r²SCAN+rVV10": {"geometry": {"about": "A bond here is a distance within 0.4 Å of the sum of two covalent radii, or 0.3 Å with H.", "binding": "Its Ru is bonded to 1 Mo of the surface; 1 of its C is bonded to 2 Mo of the surface; 1 of its C is bonded to 3 Mo of the surface; 1 of its O is bonded to 1 Mo of the surface; 1 of its O is bonded to 2 Mo of the surface; 1 of its H is bonded to 1 Mo of the surface; 1 of its C is bonded to 1 Mo of the surface.", "bonds_to_the_surface": {"adsorbate Ru (which had bonds to 8 C) to surface Mo": {"ang": [2.73], "bond_index_ICOBI": [0.33]}, "adsorbate C (which had bonds to 1 O and 1 Ru) to surface Mo": {"ang": [2.04, 2.05, 2.23, 2.23, 2.38], "bond_index_ICOBI": [0.77, 0.68, 0.37, 0.32, 0.3]}, "adsorbate O (which had bonds to 1 C) to surface Mo": {"ang": [2.18, 2.19, 2.25], "bond_index_ICOBI": [0.34, 0.31, 0.3]}, "adsorbate H (which had bonds to 1 C) to surface Mo": {"ang": [1.93], "bond_index_ICOBI": [0.13]}, "adsorbate C (which had bonds to 1 C, 2 H and 1 Ru) to surface Mo": {"ang": [2.47], "bond_index_ICOBI": [0.23]}}, "height_of_its_lowest_C_over_the_outermost_Mo_ang": 1.35, "its_most_changed_bonds_free_and_adsorbed_ang": {"Ru–C": [[1.847, 2.137], [1.847, 2.054], [2.288, 2.223], [2.29, 2.251]], "C–O": [[1.152, 1.341], [1.152, 1.264]], "C–H": [[1.09, 1.174], [1.078, 1.08], [1.079, 1.08], [1.092, 1.091]]}, "largest_move_in_the_slab_but_for_H_ang": {"Mo": 0.31}, "shortest_distance_to_its_periodic_images_ang": 5.16}, "parts_of_the_energy_eV": {"straining_the_slab": 0.75, "straining_the_adsorbate": 4.56, "between_its_periodic_images_without_the_slab": -0.01, "joining_the_two_in_those_shapes": -9.61}, "rVV10's_term_within_the_whole_eV": -1.07, "bader_charges_e": {"net_on_the_adsorbate's_atoms": -2.15, "at_its_closest_bonds_before_and_after": {"adsorbate Ru (which had bonds to 8 C)": [0.85, 0.59], "adsorbate O (which had bonds to 1 C)": [-1.2, -1.19], "adsorbate H (which had bonds to 1 C)": [-0.02, -0.11], "adsorbate C (which had bonds to 1 O and 1 Ru)": [0.98, 0.15]}}, "dipole_of_the_free_adsorbate_debye": 3.34, "work_function_clean_and_covered_eV": [4.74, 3.77], "d_band_centre_of_the_clean_site_from_the_fermi_level_eV": {"Mo": -0.22}, "other_relaxed_structures": [{"binding": "2 of its C are each bonded to 3 Mo of the surface; 2 of its O are each bonded to 2 Mo of the surface; 1 of its H is bonded to 1 Mo of the surface.", "closest_bonds": ["adsorbate C (which had bonds to 1 O and 1 Ru) to surface Mo, 2.17 Å", "adsorbate C (which had bonds to 1 O and 1 Ru) to surface Mo, 2.18 Å"], "energy_from_the_same_zero_eV": -4.14}], "structure": {"about": "In Å, from the slab's nearest atom, with z along the outward normal.", "cell_ang": [[10.891, 0.0, 0.0], [-3.63, 10.268, 0.0], [0.0, 0.0, 28.0]], "adsorbate": ["Ru -0.14 -1.71 2.13", "C 0.92 -2.23 4.01", "C 0.80 -3.43 3.24", "C -0.58 -3.74 3.11", "C -1.32 -2.74 3.81", "C -0.40 -1.82 4.37", "H 1.85 -1.75 4.28", "H 1.62 -3.99 2.81", "H -1.01 -4.59 2.60", "H -2.40 -2.67 3.87", "H -0.65 -0.94 4.94", "C 1.04 1.00 3.18", "C -0.14 0.41 2.43", "H 0.99 2.10 3.18", "H 2.01 0.72 2.75", "H 1.04 0.68 4.22", "H -0.31 1.13 1.53", "H -1.08 0.61 2.94", "C 1.60 -1.40 1.08", "O 2.87 -1.24 1.49", "C -2.07 -1.22 1.37", "O -2.84 -0.35 1.88"], "nearest_atoms_of_the_slab": ["Mo 0.00 0.00 0.00", "Mo -1.85 -2.53 -0.18", "Mo 0.86 -2.67 -0.35", "Mo -2.88 0.09 -0.26", "Mo 2.63 0.05 -0.26", "Mo 3.63 -2.54 -0.17", "Mo -0.95 2.60 -0.34", "Mo -0.95 -5.14 -0.33", "Mo 1.78 2.56 -0.32", "Mo -4.60 -2.54 -0.31", "Mo 1.79 -5.12 -0.30", "Mo 5.40 0.04 -0.34", "Mo 1.75 -1.25 -2.44", "Mo -3.71 2.63 -0.29"]}}, "as_the_other_functionals_relaxed_it": {"rev-vdW-DF2": {"lattice_longer_by_percent": 0.1, "bond_from_its_Ru_to_Mo_ang": 2.74}, "vdW-DF2": {"lattice_longer_by_percent": 2.7, "binding": "1 of its C is bonded to 2 Mo of the surface; 1 of its C is bonded to 3 Mo of the surface; its Ru is bonded to 1 Mo of the surface; 1 of its O is bonded to 2 Mo of the surface; 1 of its O is bonded to 1 Mo of the surface; 1 of its H is bonded to 1 Mo of the surface.", "bond_from_its_C_to_Mo_ang": 2.09}}, "orbital_levels_from_the_vacuum_eV": {"about": "An empty level within 1.2 eV of the vacuum is left out.", "r²SCAN+rVV10": {"free_adsorbate": {"highest_filled": -5.7, "lowest_empty": -1.58}}}, "runs_below": "They are those on the slab with its adsorbate, and any that ran out of memory. The references' had like inputs, and are left out with their warnings. The first steps were stopped after six on purpose, which the DFT code can call a failure.", "run_times": ["relaxations with a learned potential, and not DFT (86 atoms): 53 s on one shared H100.", "search for poses with the learned potential PET-MAD-S 1.6.0 and D3, 2 runs (86 atoms): 971 to 1,016 s each on 16 vCPUs (AMD EPYC).", "r²SCAN+rVV10 first steps from several poses in the DFT code, 4 runs (86 atoms): 968 to 3,225 s each on 8 vCPUs (AMD EPYC, Intel Xeon).", "r²SCAN+rVV10 relaxation, 3 runs (86 atoms): 555 to 1,655 s each on 8 vCPUs (AMD EPYC).", "r²SCAN+rVV10 single point (86 atoms): 1,213 s on 16 vCPUs (AMD EPYC).", "r²SCAN+rVV10 single point (86 atoms): 585 s on 8 vCPUs (AMD EPYC).", "run in the DFT code that needed more memory, 2 runs: 234 to 310 s each on 8 vCPUs (AMD EPYC).", "rev-vdW-DF2 relaxation (86 atoms): 708 s on 8 vCPUs (AMD EPYC).", "rev-vdW-DF2 single point (86 atoms): 144 s on 8 vCPUs (AMD EPYC).", "vdW-DF2 relaxation (86 atoms): 580 s on 16 vCPUs (AMD EPYC).", "vdW-DF2 single point (86 atoms): 96 s on 16 vCPUs (AMD EPYC)."]}